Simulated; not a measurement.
{"formula": "BaMg5As4", "space_group": "P-3m1", "property": "point defect", "of": {"defect": "Cr on Mg's site", "site": ["Mg", "2d", "1/3", "2/3", 0.2051]}, "method": {"name": "HSE06 supercell at one k-point, with the atoms held where r²SCAN left them after a search in PBEsol, and corrected for its size", "program": "VASP 6.6.1, with our DFT code for the band gap and the permittivities, and pydefect 0.10.1 for the correction", "known_error": "Twelve levels of V to Ni in five semiconductors, none an oxide or halide, lay 0.2 eV too near the valence band on average and up to 0.75."}, "notes": ["VASP then ran HSE06 on five of the defect's structures and on the perfect cell, with the atoms held. Those are the states that were stable in r²SCAN or might become so, with any other spin that lay lowest in PBEsol but that neither of the two could hold, and the hybrid hasn't tested any other charge. The valence-band top is the perfect cell's highest level, moved by r²SCAN's step from its k-point to the true top, and the gap of 1.4 eV is HSE06's by our DFT code.", "Where Cr has a partly filled d or f shell, its levels are less sure, since its structures and spins come from semilocal functionals, and a hybrid too can misplace such a shell.", "Only the nearest neighbours are listed, so longer bonds may be left out.", "The remaining notes are on the crystal's structure and ground state.", "The gap in r²SCAN is typically 20 to 30% too narrow, by our tests."], "structure": {"cell": {"a": 4.373, "c": 14.499}, "sites": [["Ba", "1a", 0, 0, 0], ["Mg", "1b", 0, 0, 0.5], ["Mg", "2d", "1/3", "2/3", 0.2051], ["Mg", "2d", "1/3", "2/3", 0.6627], ["As", "2d", "1/3", "2/3", 0.3931], ["As", "2d", "1/3", "2/3", 0.8507]], "relaxed_in": "r²SCAN", "starting_structure": "a calculated one, made by putting other elements into a structure from the Materials Project or the Crystallography Open Database and relaxing it with the learned potential PET-OMat"}, "values": {"host_band_gap_eV": 1.38, "stable_charges": [1, 0, -1], "transition_levels": [{"charges": "+1/0", "above_valence_band_eV": 0.23, "below_conduction_band_eV": 1.15}, {"charges": "0/-1", "above_valence_band_eV": 0.8, "below_conduction_band_eV": 0.58}]}, "ground_state": {"method": "r²SCAN", "program": "our DFT code", "energy_above_hull_meV_per_atom": 27, "magnetic_order": "none"}, "notes_on_the_results": {"notes": ["Charges from +4 to −2 were calculated, in a supercell of 70 atoms whose images lie 11.6 Å apart. There, at one mean-value k-point, away from Γ, VASP relaxed 40 defect structures with PBEsol, and then, with r²SCAN, the best at each charge that the defect held. A relaxation stops, often at its first step in the second functional, once it is predicted to gain under 4 meV more in the first or 8 meV in the second, and that gain is counted. One that runs out of steps may have up to 50 meV left. The size correction (after Kumagai and Oba) uses a static permittivity of 19.5 to 19.7 by axis. Of three sites it is on the one that is lowest at a charge of +4, by 0.15 and 1.73 eV in PBEsol. Its other charges were started only there, and on another site its levels may differ.", "As the Fermi level rises through the gap, the defect's charge goes from +1 to 0, then −1. (+1/0) lies 0.23 eV above the valence-band top and 1.15 eV below the conduction-band bottom. (0/−1) lies 0.80 eV above the valence-band top and 0.58 eV below the conduction-band bottom.", "Counting from the valence-band top, the study from r²SCAN's energies, in the same gap, has (+2/+1) at 0.19 eV; (+1/0) at 0.47 eV; (0/−1) at 0.85 eV.", "At a charge of +1, with three unpaired electrons and 87% of the atoms' spin on one Cr, it has 4 As at 2.54 to 2.58 Å and 3 Mg at 3.15 to 3.23 Å, where Mg had 4 As at 2.65 to 2.73 Å and 3 Mg at 3.17 Å. At a charge of 0, with four unpaired electrons and 94% of the atoms' spin on one Cr, it has 4 As at 2.60 to 2.73 Å and 3 Mg at 3.16 Å, where Mg had 4 As at 2.65 to 2.73 Å and 3 Mg at 3.17 Å. At a charge of −1, with five unpaired electrons and 94% of the atoms' spin on one Cr, it has 4 As at 2.67 to 2.79 Å and 3 Mg at 3.09 Å, where Mg had 4 As at 2.65 to 2.73 Å and 3 Mg at 3.17 Å.", "In HSE06 some of the charge is in a band at a charge of −2, so that state is left out."]}, "run_times": {"this_property": ["Our DFT code, r²SCAN single point (10 atoms, 54 k-points): 6 s on 4 vCPUs (AMD EPYC).", "Our DFT code, HSE06 single point with band energies (10 atoms, 72 k-points, bands at 1 k-point): 47 s on 16 vCPUs (AMD EPYC).", "Our DFT code, r²SCAN single point with band energies (10 atoms, 98 k-points, bands at 4 k-points): 7 s on 4 vCPUs (AMD EPYC).", "Our DFT code, r²SCAN DFPT Γ-point phonons, permittivity and Born charges with their ground state (10 atoms, 72 k-points, 300-point k-mesh for the density and further k-points of its own for the field's response): 47 s on 16 vCPUs (AMD EPYC).", "pydefect, finite-size charge corrections, 44 runs: 2 to 3 s each on 4 vCPUs, summing to 91 s.", "Its runs, timed or not, include those on the perfect crystal, and the semilocal search for the defect's structures."]}}